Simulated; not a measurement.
{"formula": "PrCuAl3", "space_group": "I4mm", "property": "phonon spectrum", "method": {"name": "harmonic phonons by finite displacements in r²SCAN", "program": "Our DFT code for the forces and phonopy 4.13 for the interpolation, with our own scripts for the force constants and sums", "known_error": "In our tests on crystals that r²SCAN makes metals without moments, the entropy at 298 K was typically 2% from the measured one and at worst 13% too low (13 crystals), the highest optical frequency at Γ, without any longitudinal shift, typically 4% and at worst 14% (14), and the zone's boundary wasn't tested."}, "notes": ["The force constants are from frozen waves at 10 distinct wavevectors, on a superlattice that is at least 12 Å across.", "The electrons are smeared by 0.15 eV, which weakens any anomaly that comes from the Fermi surface.", "The sums over the modes are given whether or not the crystal survives to each temperature, and leave out anharmonicity, thermal expansion and the electrons' part.", "The sums also lack the part of the 4f electrons that are held in the core.", "The k-points can move a metal's low modes far: in our tests a denser mesh raised one by half in one metal, and made a large imaginary one real in another.", "An instability that the Fermi surface causes between the calculated wavevectors could be missed, as could a weak one to a uniform strain.", "The Debye temperature is that of a Debye spectrum with the same mean frequency, and can lie far from the usual one, which rests on the sound waves.", "The dispersion's lines are in the reciprocal axes of the conventional cell, and run from Γ up to the wave that doubles the primitive cell. A point with * is interpolated, which is least sure for the lowest branches, and can make a real mode imaginary.", "Wavevectors q are in the reciprocal axes of the conventional cell.", "Our tests of these vibrations against measurement had no crystal with a partly filled 4f shell in the core.", "The remaining notes are on the crystal's structure and ground state.", "Pr is calculated as trivalent, with its 4f electrons held in the core, so their moment and levels are left out. Its PAW file is pslibrary's, regenerated with an added f projector that was set by agreement with VASP."], "values": {"has_imaginary_modes": false, "highest_frequency_cm-1": 348, "optical_frequencies_at_gamma_cm-1": [113, 113, 113, 191, 191, 258, 263, 284, 284, 307, 307, 339], "frequencies_at_zone_boundary_cm-1": {"q = (1/2, 1/2, 0)": [93, 106, 109, 122, 144, 150, 208, 223, 234, 239, 256, 311, 312, 317, 348], "q = (0, 0, 1)": [94, 94, 98, 98, 106, 173, 176, 176, 221, 259, 283, 283, 309, 309, 342], "q = (1/2, 0, 1/2)": [94, 97, 109, 122, 128, 157, 178, 215, 225, 264, 294, 298, 305, 312, 348]}, "dispersion_cm-1": {"(ζ, 0, 0)": {"ζ = 0": [0, 0, 0, 113, 113, 113, 191, 191, 258, 263, 284, 284, 307, 307, 339], "ζ = 1/4*": [67, 70, 96, 110, 114, 134, 188, 196, 242, 263, 289, 295, 307, 308, 344], "ζ = 1/2": [89, 98, 114, 122, 131, 155, 178, 215, 226, 265, 295, 298, 305, 312, 348], "ζ = 3/4*": [86, 98, 106, 110, 129, 161, 176, 204, 228, 251, 287, 294, 308, 310, 345], "ζ = 1": [94, 94, 98, 98, 106, 173, 176, 176, 221, 259, 283, 283, 309, 309, 342]}, "(ζ, ζ, 0)": {"ζ = 0": [0, 0, 0, 113, 113, 113, 191, 191, 258, 263, 284, 284, 307, 307, 339], "ζ = 1/8*": [47, 51, 77, 111, 119, 121, 188, 195, 251, 258, 289, 289, 306, 308, 341], "ζ = 1/4": [83, 90, 102, 124, 131, 133, 190, 204, 242, 248, 285, 299, 309, 310, 346], "ζ = 3/8*": [95, 103, 113, 118, 141, 146, 204, 216, 237, 241, 268, 308, 312, 315, 348], "ζ = 1/2": [93, 106, 109, 122, 144, 150, 208, 223, 234, 239, 256, 311, 312, 317, 348]}, "(0, 0, ζ)": {"ζ = 0": [0, 0, 0, 113, 113, 113, 191, 191, 258, 263, 284, 284, 307, 307, 339], "ζ = 1/4*": [30, 30, 39, 112, 112, 122, 189, 189, 257, 258, 284, 284, 308, 308, 339], "ζ = 1/2": [57, 57, 74, 110, 110, 142, 185, 185, 246, 257, 284, 284, 309, 309, 340], "ζ = 3/4*": [80, 80, 98, 106, 106, 162, 179, 179, 230, 259, 283, 283, 309, 309, 341], "ζ = 1": [94, 94, 98, 98, 106, 173, 176, 176, 221, 259, 283, 283, 309, 309, 342]}}, "density_of_states": {"bin_width_cm-1": 20, "percent_of_modes": [0, 0, 1, 2, 8, 14, 9, 6, 1, 6, 6, 6, 7, 3, 8, 16, 0, 7]}, "mean_frequency_cm-1": 207, "mean_frequency_by_element_cm-1": {"Pr": 113, "Cu": 161, "Al": 254}, "debye_temperature_of_the_mean_frequency_K": 398, "widest_gap_cm-1": 22, "branch_groups": [{"branches": 14, "range_cm-1": [0, 317], "kinetic_energy_percent": {"Al": 58, "Pr": 21, "Cu": 21}}, {"branches": 1, "range_cm-1": [339, 348], "kinetic_energy_percent": {"Al": 92}}], "zero_point_energy_meV_per_atom": 38.5, "vibrational_free_energy_meV_per_atom": {"50 K": 38, "100 K": 36, "200 K": 21, "298 K": -4, "600 K": -123, "1000 K": -339}, "vibrational_entropy_J_per_K_mol_atoms": {"50 K": 2.1, "100 K": 8.3, "200 K": 20.1, "298 K": 28.8, "600 K": 45.3, "1000 K": 57.9}, "isochoric_heat_capacity_J_per_K_mol_atoms": {"50 K": 5.1, "100 K": 13.1, "200 K": 20.4, "298 K": 22.7, "600 K": 24.4, "1000 K": 24.7}, "isochoric_specific_heat_at_298_K_J_per_g_K": 0.398, "mean_on_site_force_constant_N_per_m": {"Pr": 116, "Cu": 116, "Al": 110}, "rms_displacement_along_one_axis_at_298_K_Å": {"Pr": 0.073, "Cu": 0.086, "Al": 0.085}, "rms_displacement_along_one_axis_at_0_K_Å": {"Pr": 0.034, "Cu": 0.044, "Al": 0.053}, "rms_displacement_by_axis_at_298_K_Å": {"Pr": {"c": 0.08, "perpendicular to c": 0.069}, "Cu": {"c": 0.085, "perpendicular to c": 0.087}, "Al": {"c": 0.085, "perpendicular to c": 0.085}}}, "structure": {"cell": {"a": 4.244, "c": 10.603}, "sites": [["Pr", "2a", 0, 0, 0], ["Cu", "2a", 0, 0, 0.3665], ["Al", "2a", 0, 0, 0.5926], ["Al", "4b", 0, 0.5, 0.2507]], "relaxed_in": "r²SCAN", "starting_structure": "a calculated one from the Materials Project"}, "ground_state": {"method": "r²SCAN", "program": "our DFT code", "energy_above_hull_meV_per_atom": 0, "magnetic_order_without_4f_moments": "none"}, "notes_on_the_results": {"notes": ["The zone's boundary is listed only where a wave doubles the cell. The softest mode there has 58% of its kinetic energy on Pr, 21% on Cu and 21% on Al, and moves the atoms mostly along c. Pr moves furthest."]}, "run_times": {"this_property": ["Our DFT code, r²SCAN single point (5 atoms, 1,024 k-points): 25 s on 4 vCPUs (Intel Xeon).", "Our DFT code, r²SCAN single point, 58 runs: from 15 s (5 atoms, 1,024 k-points) to 2.8 min (20 atoms, 256 k-points) on 16 vCPUs, summing to 69 min.", "phonopy, phonon spectrum and thermal properties from given force constants (5 atoms): 2 s on 4 vCPUs (Intel Xeon).", "phonopy, phonon density of states from given force constants (5 atoms): 1 s on 4 vCPUs (Intel Xeon).", "phonopy, phonon dispersion from given force constants (5 atoms): 2 s on 4 vCPUs (Intel Xeon).", "Together these used 18 vCPU-hours."]}}